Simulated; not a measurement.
{"formula": "C4H4CuN4O6", "space_group": "Pmna", "property": "band gap", "method": {"name": "HSE06, without phonons or spin–orbit coupling", "program": "dft", "known_error": "In our tests on nine magnetic oxides of copper, HSE06's gap was always wider than the measured one, by 1.4 eV on average."}, "notes": ["Whether the gap is direct is judged in the zone of the magnetic cell, which is twice as large as the crystal's primitive cell and folds its bands.", "Excitations within a partly filled d shell can absorb light far below this gap.", "The remaining notes are on the crystal's structure and ground state.", "r²SCAN+rVV10 can choose the wrong magnetic order, or give one to a crystal that really has none."], "structure": {"cell": {"a": 6.624, "b": 5.085, "c": 11.557}, "sites": [["Cu", "2a", 0, 0, 0], ["C", "8i", 0.1045, 0.1731, 0.4357], ["O", "4h", 0, 0.0137, 0.8272], ["O", "4h", 0, 0.3309, 0.7015], ["O", "4h", 0, 0.4194, 0.886], ["N", "4e", 0.2941, 0, 0], ["N", "4h", 0, 0.2625, 0.8032], ["H", "8i", 0.19, 0.3102, 0.3836]], "relaxed_in": "r²SCAN+rVV10", "starting_structure": "a measured one from the Crystallography Open Database"}, "values": {"band_gap_eV": 3.79, "gap_type": "indirect, but nearly direct", "least_direct_gap_eV": 3.81, "sizes_of_the_largest_moments_within_atomic_spheres_μB": {"Cu": 0.72}}, "ground_state": {"method": "r²SCAN+rVV10", "program": "dft", "energy_above_hull_meV_per_atom": 595, "band_gap_eV": 1.72, "magnetic_order": "antiferromagnetic"}, "run_times": {"this_property": ["HSE06 single point with band energies (76 atoms, 8 k-points, bands at 7 k-points, spin-polarised): 2.7 min on 32 vCPUs (AMD EPYC)."]}}